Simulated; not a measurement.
{"material": "amorphous Zr₇₂Si₂₈ oxide", "family": "optical oxide films and glasses", "design": {"base": "Zr", "second": "Si", "second_percent": 28, "third": null, "third_percent": 0, "fourth": null, "fourth_percent": 0}, "nominal_atomic_percent": {"O": 66.67, "Si": 9.33, "Zr": 24.0}, "method": "One cell of this glass, which learned potentials quenched from the melt and DFT then relaxed. One cell's values scatter about the glass's. Springs kept the hot anions from pairing. So fast a quench leaves more disorder than a real glass has, and the composition may really crystallise or unmix. VASP then calculated the cells in r²SCAN+rVV10 at one k-point, without spin. A learned potential proposes how the ions follow a strain or a field, and directions in which it slides are pinned. That can leave one cell's modulus a fifth too high. The moduli are Voigt's averages, an upper bound. Neighbours are counted within 1.32 times the cation's usual distance to its three nearest anions, and their means are over the cations. The mean bond length averages each kind of bond's median. The formation energy is from the elements' crystals and molecules, with no correction. The electrons' responses are plain r²SCAN's. The spectrum is of independent electrons on a finer mesh, with the empty bands raised by HSE06's shift. Tauc's line is fitted where α is 30,000 to 200,000 per cm, and no gap is given where it ends well below the cells' lowest transitions. The index is at 633 nm, from ε∞ in a finite field, with that spectrum's dispersion.", "check_against_measurements": {"summary": "Against measurements on dense films and bulk glasses of oxides and oxynitrides, this method's mean error, and its root-mean-square error in a change, were: density 1% low and 5% (45 cases); Young's modulus 18% low and 21% (29 cases); index 1% high and 3% (34 cases); dielectric constant κ 3% low and 37% (76 cases); Tauc gap 13% low and 23% (31 cases, and 1 with no value). Over amorphous materials of all sorts, they were 1% high and 2% for 50 bond lengths, and 1% high and 13% for 53 coordination numbers. No formation energy or thermal conductivity was compared.", "properties": {"density": {"bar": "met", "least_change_taken_as_resolved": "12%"}, "Young's modulus": {"bar": "missed, with an error in a change of 21% (23% among films), against a bar of 11% and 64% for predicting no change", "least_change_taken_as_resolved": "26%"}, "refractive index": {"bar": "missed, with an error in a change of 4.1% among films, against a bar of 3.5% and 19% for predicting no change", "least_change_taken_as_resolved": "7%"}, "dielectric constant κ": {"bar": "missed, with an error in a change of 37% (45% among films), against a bar of 15% and 90% for predicting no change", "least_change_taken_as_resolved": "57%"}, "Tauc gap": {"bar": "missed, with an error in a change of 23%, against a bar of 9% and 39% for predicting no change", "least_change_taken_as_resolved": "26%"}, "mean bond length": {"bar": "missed, with an error in a change of 2.7% among films, against a bar of 2% and 22% for predicting no change", "least_change_taken_as_resolved": "4%"}, "mean coordination number": {"bar": "missed, with an error in a change of 13% (15% among films), against a bar of 10% and 69% for predicting no change", "least_change_taken_as_resolved": "17%"}}}, "known_limit": "In the comparison with measurements, five of nine films with much La or Zr had a calculated κ of 1.6 to 1.8 times the measured one, though two of LaLuO₃ had a third too little. So a rise in κ that comes from adding either may not be real.", "atoms_in_the_cell": {"O": 66, "Si": 9, "Zr": 24}, "density_g_per_cm3": 4.692, "youngs_modulus_gpa": 133.909, "mean_coordination": 5.818, "mean_bond_length_angstrom": 2.043, "formation_energy_ev_per_atom": -3.452, "static_dielectric_constant": 17.802, "refractive_index": 2.026, "tauc_gap_ev": 5.143, "bulk_modulus_gpa": 95.331, "shear_modulus_gpa": 52.892, "electronic_dielectric_constant": 3.981, "hse06_gap_between_levels_at_gamma_ev": 4.68, "failures": [], "structure_from_the_learned_potential": {"cubic_cell_side_angstrom": 10.772, "positions_angstrom": {"O": [[0.355, 3.832, 6.179], [2.357, 1.252, 6.836], [0.724, 5.216, 3.892], [3.486, 4.886, 10.562], [8.242, 1.794, 1.523], [3.407, 1.76, 1.877], [10.162, 6.33, 5.766], [7.771, 9.202, 6.822], [7.573, 8.329, 2.317], [10.563, 0.956, 7.242], [9.691, 4.113, 2.578], [5.267, 8.342, 7.253], [2.879, 9.74, 5.936], [2.118, 7.299, 4.723], [8.451, 7.016, 7.569], [5.223, 3.363, 5.169], [4.7, 6.197, 4.571], [9.153, 5.703, 9.611], [6.752, 3.261, 3.156], [1.703, 9.939, 0.954], [7.585, 1.133, 6.53], [2.741, 6.914, 7.231], [0.851, 2.007, 1.509], [7.276, 4.283, 7.124], [1.611, 9.605, 3.486], [9.348, 3.45, 0.117], [4.113, 4.208, 2.727], [6.973, 9.924, 9.024], [2.882, 4.658, 5.115], [4.551, 6.839, 1.999], [1.603, 4.592, 1.807], [3.76, 2.269, 10.166], [9.995, 3.631, 8.37], [3.483, 1.088, 4.327], [2.277, 9.799, 8.733], [8.26, 9.728, 4.477], [0.311, 8.929, 5.815], [9.245, 8.444, 0.154], [10.175, 9.278, 8.192], [3.842, 7.293, 9.978], [9.959, 10.549, 1.887], [2.238, 4.361, 7.869], [6.112, 5.902, 8.986], [4.742, 10.035, 10.557], [0.896, 1.635, 4.184], [6.878, 5.724, 1.755], [6.257, 1.418, 10.138], [1.139, 7.658, 10.17], [0.392, 6.207, 8.004], [7.212, 10.173, 0.79], [10.311, 6.405, 1.498], [5.388, 3.329, 8.533], [6.708, 7.737, 10.558], [5.382, 8.737, 4.511], [8.927, 1.742, 4.13], [4.952, 0.472, 6.425], [0.866, 4.692, 10.183], [5.979, 3.796, 0.276], [4.866, 5.289, 6.879], [10.399, 8.033, 3.616], [6.387, 0.876, 3.975], [9.093, 0.75, 9.636], [8.796, 3.967, 5.305], [7.565, 6.799, 4.754], [1.935, 7.312, 2.051], [0.99, 2.111, 9.742]], "Si": [[5.283, 2.699, 10.008], [4.459, 4.771, 5.412], [10.081, 4.4, 9.822], [3.468, 0.538, 5.859], [6.214, 10.604, 10.308], [5.945, 4.689, 7.924], [0.981, 8.477, 4.405], [0.144, 5.204, 2.337], [7.726, 8.579, 0.74]], "Zr": [[3.937, 7.912, 5.891], [2.228, 3.109, 0.361], [2.965, 9.119, 10.4], [1.363, 5.69, 6.145], [1.866, 0.703, 2.729], [10.146, 7.502, 9.207], [2.319, 6.005, 9.227], [0.333, 8.366, 1.614], [6.283, 7.086, 3.261], [1.126, 2.689, 7.81], [7.326, 2.644, 5.195], [5.212, 5.95, 0.286], [8.77, 0.092, 7.868], [10.463, 3.156, 4.325], [9.196, 5.057, 7.053], [1.113, 10.184, 7.239], [6.773, 7.925, 8.396], [6.437, 10.206, 5.529], [7.764, 3.861, 1.566], [8.26, 0.235, 2.901], [9.957, 1.408, 0.465], [4.763, 2.445, 3.221], [2.887, 5.828, 3.023], [8.954, 7.972, 5.466]]}}, "structure_relaxed_by_dft": {"cubic_cell_side_angstrom": 10.738, "positions_angstrom": {"O": [[0.367, 3.785, 6.144], [2.357, 1.263, 6.838], [0.712, 5.19, 3.871], [3.469, 4.883, 10.544], [8.23, 1.771, 1.521], [3.383, 1.757, 1.84], [10.152, 6.307, 5.724], [7.761, 9.176, 6.831], [7.598, 8.29, 2.33], [10.539, 0.958, 7.267], [9.637, 4.125, 2.542], [5.28, 8.358, 7.178], [2.875, 9.721, 5.919], [2.111, 7.264, 4.695], [8.448, 6.989, 7.545], [5.203, 3.336, 5.132], [4.7, 6.165, 4.548], [9.106, 5.686, 9.604], [6.733, 3.241, 3.137], [1.647, 9.978, 0.945], [7.574, 1.127, 6.508], [2.739, 6.895, 7.198], [0.807, 2.087, 1.629], [7.246, 4.274, 7.016], [1.619, 9.569, 3.476], [9.302, 3.408, 0.095], [4.091, 4.194, 2.683], [6.908, 9.887, 9.009], [2.868, 4.631, 5.06], [4.552, 6.836, 1.986], [1.583, 4.653, 1.764], [3.7, 2.299, 10.072], [9.942, 3.615, 8.323], [3.475, 1.097, 4.306], [2.31, 9.784, 8.734], [8.232, 9.702, 4.494], [0.317, 8.9, 5.814], [9.228, 8.446, 0.139], [10.153, 9.246, 8.187], [3.866, 7.273, 9.912], [9.933, 10.488, 1.905], [2.246, 4.34, 7.826], [6.122, 5.862, 8.938], [4.711, 9.983, 10.618], [0.892, 1.557, 4.261], [6.866, 5.702, 1.744], [6.195, 1.404, 10.163], [1.166, 7.63, 10.114], [0.39, 6.169, 7.97], [7.184, 10.131, 0.821], [10.262, 6.442, 1.488], [5.434, 3.274, 8.477], [6.696, 7.702, 10.533], [5.35, 8.717, 4.469], [8.901, 1.723, 4.103], [4.948, 0.503, 6.409], [0.855, 4.66, 10.125], [5.931, 3.786, 0.268], [4.822, 5.252, 6.858], [10.361, 8.017, 3.615], [6.355, 0.853, 3.961], [9.019, 0.719, 9.65], [8.802, 3.953, 5.234], [7.534, 6.78, 4.775], [1.955, 7.36, 2.012], [0.941, 2.085, 9.779]], "Si": [[5.241, 2.687, 9.962], [4.438, 4.741, 5.378], [10.03, 4.376, 9.78], [3.46, 0.558, 5.85], [6.174, 10.555, 10.313], [5.937, 4.656, 7.869], [0.983, 8.451, 4.403], [0.115, 5.227, 2.325], [7.718, 8.541, 0.749]], "Zr": [[3.923, 7.888, 5.853], [2.214, 3.112, 0.405], [2.941, 9.069, 10.414], [1.367, 5.64, 6.11], [1.851, 0.707, 2.753], [10.122, 7.457, 9.181], [2.325, 5.985, 9.175], [0.298, 8.408, 1.622], [6.273, 7.056, 3.253], [1.117, 2.674, 7.812], [7.306, 2.639, 5.176], [5.208, 5.931, 0.271], [8.741, 0.096, 7.863], [10.448, 3.112, 4.266], [9.178, 5.029, 6.981], [1.124, 10.144, 7.244], [6.752, 7.896, 8.364], [6.409, 10.153, 5.538], [7.74, 3.831, 1.538], [8.203, 0.215, 2.889], [9.967, 1.385, 0.466], [4.76, 2.422, 3.178], [2.879, 5.842, 2.97], [8.943, 7.957, 5.46]]}}, "run_times": ["melt and quench on the learned potential PET-MAD-S 1.6, 6 runs (99 to 102 atoms): 7,022 to 9,393 s each on 4 vCPUs (AMD EPYC).", "r²SCAN+rVV10 relaxation in VASP, 6 runs (99 to 102 atoms): 268 to 1,523 s each on 16 vCPUs (AMD EPYC, Intel Xeon).", "r²SCAN response to a field in VASP, 4 runs (99 to 102 atoms): 900 to 1,843 s each on 16 vCPUs (AMD EPYC, Intel Xeon).", "r²SCAN+rVV10 force constants in VASP, 4 runs (99 to 102 atoms): 480 to 949 s each on 16 vCPUs (AMD EPYC, Intel Xeon).", "r²SCAN+rVV10 elastic constants in VASP, 5 runs (99 to 102 atoms): 573 to 1,002 s each on 16 vCPUs (AMD EPYC, Intel Xeon).", "HSE06 levels in VASP, 4 runs (99 to 102 atoms): 147 to 242 s each on 16 vCPUs (Intel Xeon).", "r²SCAN optical spectrum in VASP, 4 runs (99 to 102 atoms): 529 to 1,026 s each on 16 vCPUs (AMD EPYC, Intel Xeon).", "r²SCAN+rVV10 elastic constants in VASP, with no result: 1,615 s on 16 vCPUs (AMD EPYC).", "r²SCAN response to a field in VASP (again, by damped steps, as the Born charges had missed their sum rule) (99 atoms): 1,563 s on 16 vCPUs (Intel Xeon)."]}